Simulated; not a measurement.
{"formula": "La3AgSiS7", "space_group": "P6_3", "property": "point defect", "of": {"defect": "S vacancy", "site": ["S", "6c", 0.1194, 0.5935, 0.7659]}, "method": {"name": "HSE06 supercell at one k-point, with the atoms held where r²SCAN left them after a search in PBEsol, and corrected for its size", "program": "VASP 6.6.1, with our DFT code for the band gap and the permittivities, and pydefect 0.10.1 for the correction", "known_error": "Seven anion vacancies' levels were 0.5 eV from measured ones on average."}, "notes": ["Only the nearest neighbours are listed, so longer bonds may be left out.", "The remaining notes are on the crystal's structure and ground state.", "r²SCAN puts Cu's and Ag's filled d levels too high, so such a compound's gap is typically 0.6 to 1.1 eV too narrow, and can close."], "caution": "Some of these results are doubtful; see the notes after them.", "values": {"host_band_gap_eV": 2.8, "stable_charges": [2, 0], "further_charges_may_be_stable": true, "transition_levels": [{"charges": "+2/0", "above_valence_band_eV": 1.64, "below_conduction_band_eV": 1.15}]}, "structure": {"cell": {"a": 10.497, "c": 5.817}, "sites": [["Ag", "2a", 0, 0, 0], ["La", "6c", 0.121, 0.3596, 0.0363], ["Si", "2b", "1/3", "2/3", 0.6251], ["S", "2b", "1/3", "2/3", 0.2638], ["S", "6c", 0.0868, 0.2637, 0.5243], ["S", "6c", 0.1194, 0.5935, 0.7659]], "relaxed_in": "r²SCAN", "starting_structure": "a measured one from the Crystallography Open Database"}, "ground_state": {"method": "r²SCAN", "program": "our DFT code", "energy_above_hull_meV_per_atom": 0, "magnetic_order": "none"}, "notes_on_the_results": {"notes": ["Charges from +2 to 0 were calculated, in a supercell of 48 atoms whose images lie 10.5 Å apart. There, at one mean-value k-point, away from Γ, VASP relaxed eight defect structures with PBEsol, and then, with r²SCAN, the best at each charge that the defect held. A relaxation stops, often at its first step in the second functional, once it is predicted to gain under 4 meV more in the first or 8 meV in the second, and that gain is counted. One that runs out of steps may have up to 50 meV left. The size correction (after Kumagai and Oba) uses a static permittivity of 14.9 to 15.6 by axis. Of three sites it is on the one that is lowest at a charge of +2, by 0.52 and 0.87 eV in PBEsol. Its other charges were started only there, and on another site its levels may differ.", "VASP then ran HSE06 on three of the defect's structures and on the perfect cell, with the atoms held. Those are the states that were stable in r²SCAN or might become so, and the hybrid hasn't tested any other charge. The valence-band top is the perfect cell's highest level, moved by r²SCAN's step from its k-point to the true top, and the gap of 2.8 eV is HSE06's by our DFT code.", "As the Fermi level rises through the gap, the defect's charge goes from +2 to 0. (+2/0) lies 1.64 eV above the valence-band top and 1.15 eV below the conduction-band bottom. It takes more than one electron at once (negative U), and there the charge +1 lies 0.37 eV higher. No negative state was found to be stable in the gap.", "Counting from the valence-band top, the study from r²SCAN's energies, in the same gap, has (+2/0) at 1.57 eV.", "At a charge of +2, one Si atom nearby moves 1.2 Å away from the site, and then has 4 S at 2.08 to 2.27 Å. At a charge of 0, its nearest Si (at first 2.14 Å away) moves about 0.3 Å inwards.", "Much of the conduction-band bottom lies on La, whose 4f levels r²SCAN misplaces, so the defect's levels are less sure than usual. No run was made at a negative charge, since the search stops where PBEsol shows no level of the defect's own for more electrons, so such a state isn't ruled out.", "HSE06 often makes so wide a gap too narrow, by a few tenths of an eV or, in the widest, by over 2 eV, so levels may lie further from one edge or both than is given, and one just inside the true gap may be missed."]}, "run_times": {"this_property": ["Our DFT code, r²SCAN single point (24 atoms, 36 k-points): 22 s on 4 vCPUs (AMD EPYC).", "Our DFT code, HSE06 single point with band energies (24 atoms, 36 k-points, bands at 2 k-points): 3.0 min on 32 vCPUs (AMD EPYC).", "Our DFT code, r²SCAN single point with band energies (24 atoms, 45 k-points, bands at 4 k-points): 31 s on 4 vCPUs (AMD EPYC).", "Our DFT code, r²SCAN DFPT Γ-point phonons, permittivity and Born charges with their ground state (24 atoms, 45 k-points, further k-points of its own for the field's response): 2.6 min on 16 vCPUs (AMD EPYC).", "pydefect, finite-size charge corrections, 10 runs: 2 to 4 s each on 4 vCPUs, summing to 28 s.", "Its runs, timed or not, include those on the perfect crystal, and the semilocal search for the defect's structures."]}}